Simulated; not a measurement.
{"formula": "UFeGa", "space_group": "P-62m", "property": "Bader charges", "method": {"name": "r²SCAN, with Bader's analysis of the density", "program": "our DFT code", "known_error": "In our tests on over 100 crystals, our DFT code's and VASP's mean charges of an element differed by 0.01 e in the median, and by about 0.3 e at most, in perchlorates, where our DFT code's match a calculation with all the electrons."}, "notes": ["Sites are numbered by element in the order of the structure's list, and are given only where an element's atoms differ by 0.05 e or more.", "A Bader charge is not an oxidation state: in a salt it's usually smaller, and in an alloy it also counts how the atoms share the space.", "Our own script averages the atoms' charges, and gives any maximum of the density on a bond between two like atoms of a non-metal or metalloid to those atoms.", "Electrons between the atoms, as in an electride, count as an atom's unless the density has a maximum there.", "The values leave out spin–orbit coupling.", "The remaining notes are on the crystal's structure and ground state.", "A real form can lie above another if it is made at high pressure or temperature. DFT can also misrank two forms, as r²SCAN puts rutile above anatase, and hcp Co above bcc.", "r²SCAN puts the magnetic metals Cr, Fe and Co too low in energy beside many of their compounds, so one that has been made can seem unstable, most of all where that element is among its competing phases.", "A partly filled 5f shell has several states in r²SCAN, and a calculation can end in one that is up to 0.1 eV per atom above the lowest, with another gap and another ranking of the magnetic orders. In our tests, r²SCAN's volumes for metals with moments on uranium ran from 4% too small to 7% too large.", "DFT can miss strong correlation in the 5f bands of uranium, so the real states at the Fermi level may be quite different.", "r²SCAN can give a metal moments that are too large, or that the real one lacks, and can choose the wrong order."], "caution": "The crystal's structure or ground state is in some doubt; see the notes after the results.", "values": {"mean_charges_e": {"U": 0.96, "Fe": -0.55, "Ga": -0.41}, "charges_of_unlike_sites_e": {"Fe1": -0.44, "Fe2": -0.61}, "mean_basin_volumes_Å3": {"U": 20.9, "Fe": 14.8, "Ga": 16.0}}, "structure": {"cell": {"a": 6.574, "c": 4.136}, "sites": [["U", "3f", 0.4301, 0, 0], ["Fe", "1a", 0, 0, 0], ["Fe", "2d", "1/3", "2/3", 0.5], ["Ga", "3g", 0.7661, 0, 0.5]], "relaxed_in": "r²SCAN", "starting_structure": "a calculated one from the Materials Project"}, "ground_state": {"method": "r²SCAN", "program": "our DFT code", "energy_above_hull_meV_per_atom": 132, "magnetic_order": "ferrimagnetic"}, "notes_on_the_results": {"notes": ["The remaining notes are on the crystal's structure and ground state.", "The crystal lies 132 meV per atom above another structure of this formula, one from Alexandria in space group C2/m.", "The ground state's moments on uranium are the spins alone, without the orbital moments that spin–orbit coupling brings. The real moments on uranium, and their order, may be quite different, and in many such metals they vanish.", "In its magnetic order, a distortion strains the crystal by up to 0.5% and shifts atoms by up to 0.06 Å, which is averaged out in the structure that is given."]}, "run_times": {"this_property": ["Our DFT code, r²SCAN single point with Bader charges (9 atoms, 576 k-points, spin-polarised): 6.4 min on 16 vCPUs (Intel Xeon)."]}}